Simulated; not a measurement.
{"formula": "LiAg3Ir2O6", "space_group": "C2/m", "property": "Bader charges", "method": {"name": "r²SCAN, with Bader's analysis of the density", "program": "our DFT code", "known_error": "In our tests on over 100 crystals, our DFT code's and VASP's mean charges of an element differed by 0.01 e in the median, and by about 0.3 e at most, in perchlorates, where our DFT code's match a calculation with all the electrons."}, "notes": ["A Bader charge is not an oxidation state: in a salt it's usually smaller, and in an alloy it also counts how the atoms share the space.", "Our own script averages the atoms' charges, and gives any maximum of the density on a bond between two like atoms of a non-metal or metalloid to those atoms.", "Electrons between the atoms, as in an electride, count as an atom's unless the density has a maximum there.", "The values leave out spin–orbit coupling.", "The remaining notes are on the crystal's structure and ground state.", "Without a U, r²SCAN can turn an insulating oxide or halide with moments into a metal.", "The magnetic orders were compared without spin–orbit coupling, which is strong on Ir, and can change which is lowest.", "r²SCAN can give a metal moments that are too large, or that the real one lacks, and can choose the wrong order."], "values": {"mean_charges_e": {"Li": 0.91, "Ag": 0.51, "Ir": 1.78, "O": -1.0}, "mean_basin_volumes_Å3": {"Li": 3.1, "Ag": 18.8, "Ir": 12.1, "O": 11.4}}, "structure": {"cell": {"a": 5.301, "b": 9.117, "c": 6.527, "beta": 105.65}, "sites": [["Li", "2a", 0, 0, 0], ["Ag", "2d", 0, 0.5, 0.5], ["Ag", "4h", 0, 0.171, 0.5], ["Ir", "4g", 0, 0.3331, 0], ["O", "4i", 0.4079, 0, 0.1655], ["O", "8j", 0.1228, 0.1769, 0.835]], "relaxed_in": "r²SCAN", "starting_structure": "a measured one from the Crystallography Open Database"}, "ground_state": {"method": "r²SCAN", "program": "our DFT code", "energy_above_hull_meV_per_atom": 24, "magnetic_order": "ferromagnetic"}, "run_times": {"this_property": ["Our DFT code, r²SCAN single point with Bader charges (12 atoms, 768 k-points, spin-polarised): 59 s on 16 vCPUs (AMD EPYC)."]}}